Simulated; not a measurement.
{"formula": "CsK2Fe3(P2O7)2Cl", "space_group": "P-1", "property": "effective masses", "method": {"name": "r²SCAN+U without spin–orbit coupling or phonons, as the bare bands' conductivity masses, averaged over each edge's carriers at 300 K", "program": "The DFT code and BoltzTraP2 26.3.1"}, "notes": ["A carrier's mass is the harmonic mean over directions.", "The distance to the next band is the least at one k-point, among the states within 0.1 eV of the edge.", "The moments are held in their order, which a real crystal may have lost at 300 K. Another order, even of nearly the same energy, can halve or double a heavy mass.", "Values are capped at 50 mₑ. A heavier mass is only rough, and the interpolation's noise can make it far too light.", "These masses can depend strongly on the U, and with the same U two codes differed by a quarter in one of our tests. Real carriers in such a crystal may hop as small polarons, which are left out.", "The remaining notes are on the crystal's structure and ground state.", "In our tests on oxides, the gap in r²SCAN with a U missed measured ones by 0.5 eV on average, and was about as often too wide as too narrow.", "r²SCAN+U can choose the wrong magnetic order, or give one to a crystal that really has none."], "caution": "Some of these results are doubtful; see the notes after them.", "values": {"electron_mass_mₑ": "over 50", "electron_masses_by_direction_mₑ": {"at 14° from b": "over 50", "at 15° from a": "over 50", "at 8° from the normal to the ab plane": "over 50"}, "electron_density_of_states_mass_mₑ": 22, "effective_density_of_conduction_states_at_300_K_per_cm3": 2.5e+21, "distance_to_the_next_conduction_band_of_its_spin_eV": 0.04, "hole_mass_mₑ": "over 50", "hole_masses_by_direction_mₑ": {"at 19° from [1−10]": "over 50", "at 29° from [111]": "over 50", "at 6° from [10−1]": "over 50"}, "hole_density_of_states_mass_mₑ": 17, "effective_density_of_valence_states_at_300_K_per_cm3": 1.8e+21, "distance_to_the_next_valence_band_of_its_spin_eV": 0.09}, "structure": {"cell": {"a": 5.331, "b": 7.61, "c": 9.647, "alpha": 79.94, "beta": 76.11, "gamma": 89.6}, "sites": [["Cs", "1a", 0, 0, 0], ["K", "2i", 0.1472, 0.5907, 0.6699], ["Fe", "1e", 0.5, 0.5, 0], ["Fe", "2i", 0.1714, 0.1093, 0.588], ["P", "2i", 0.3671, 0.7107, 0.2988], ["P", "2i", 0.4152, 0.0936, 0.2513], ["O", "2i", 0.0844, 0.6986, 0.3836], ["O", "2i", 0.1713, 0.0866, 0.3763], ["O", "2i", 0.3397, 0.9089, 0.6925], ["O", "2i", 0.4067, 0.9054, 0.1931], ["O", "2i", 0.4192, 0.2315, 0.1203], ["O", "2i", 0.425, 0.5752, 0.2], ["O", "2i", 0.4513, 0.2916, 0.6017], ["Cl", "1c", 0, 0.5, 0]], "relaxed_in": "r²SCAN+U (U = 2.5 eV on Fe)", "starting_structure": "a measured one from the Crystallography Open Database"}, "ground_state": {"method": "r²SCAN+U", "program": "dft", "energy_above_hull_meV_per_atom": 0, "magnetic_order": "antiferromagnetic"}, "notes_on_the_results": {"notes": ["Electrons: 710 mₑ at 14° from b, 940 at 15° from a and 1200 at 8° from the normal to the ab plane, with a harmonic mean of 910. Their density-of-states mass, with all bands and valleys, is 21.7 mₑ. At the edge's own wavevector, the next band of its spin lies 0.05 eV higher. Among the states within 0.1 eV of the edge, that vertical distance falls to about 0.04 eV.", "Holes: 160 mₑ at 19° from [1−10], 240 at 29° from [111] and 920 at 6° from [10−1], with a harmonic mean of 260. Their density-of-states mass, with all bands and valleys, is 17.0 mₑ. At the edge's own wavevector, the next band of its spin lies 0.12 eV lower. Among the states within 0.1 eV of the edge, that vertical distance falls to about 0.09 eV.", "The magnetic cell is twice as large as the crystal's primitive cell. That folds the bands, so the next band can be the same one, brought from another wavevector."], "on_the_method": {"known_error": "We have no test on magnets or on bands as narrow as its electrons' and holes', whose masses depend strongly on the functional and the U, and whose real carriers often hop as small polarons."}}, "run_times": {"this_property": ["r²SCAN+U single point with band energies, 5 runs (50 atoms, 64 k-points, spin-polarised): from 2.0 min (bands at 42 k-points) to 6.1 min (bands at 320 k-points) on 16 vCPUs (AMD EPYC), summing to 18 min.", "BoltzTraP2, band interpolation and Boltzmann transport (50 atoms, 18 bands, 87 irreducible k-points): 5 s on 4 vCPUs (AMD EPYC).", "Together these used 4.9 vCPU-hours."]}}